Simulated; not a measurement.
{"formula": "La2NiRuO6", "space_group": "P2_1/c", "property": "magnetic ground state among collinear orders", "method": {"name": "r²SCAN", "program": "dft", "known_error": "On insulators without a U in our tests, it told rightly whether a magnet has a net moment or is an antiferromagnet in 124 of 135, missed measured ordered moments by 0.4 μB on average, and gave an order to 9 of 22 that really have none. Its competing phases and elements may have used one too. Put on one zero, their energies agreed within 0.13 meV per atom in nine of ten, but about one magnetic run in fifty ended in another state."}, "notes": ["The moments are spins alone, and a site's is that within a sphere whose radius is about 0.4 of its atom's shortest bond. That holds only a third to three quarters of a 4d or 5d ion's spin.", "A label such as O2 counts that element's sites, in the structure's order."], "caution": "Some of these results are doubtful; see the notes after them.", "structure": {"cell": {"a": 5.589, "b": 5.574, "c": 9.643, "beta": 125.31}, "sites": [["La", "4e", 0.2592, 0.0515, 0.7509], ["Ni", "2a", 0, 0, 0], ["Ru", "2d", 0.5, 0, 0.5], ["O", "4e", 0.1685, 0.0069, 0.2526], ["O", "4e", 0.2488, 0.7002, 0.041], ["O", "4e", 0.3428, 0.2109, 0.0477]], "relaxed_in": "r²SCAN", "starting_structure": "a measured one from the Crystallography Open Database"}, "values": {"magnetic_order": "ferrimagnetic", "kind_of_order_is_decided_in_this_method": true, "net_moment_μB_per_formula_unit": 0.0, "site_moments_μB": {"Ni": 1.57, "Ru": -1.07, "O2": -0.03}, "list_of_orders": [{"order": "spins opposed in half of the Ni–Ru pairs at 3.94 Å, none at 3.96 Å and all of the Ni–Ni pairs at 5.54 Å", "energy_meV_per_magnetic_atom": -2.3}, {"order": "parallel spins", "energy_meV_per_magnetic_atom": 0}, {"order": "spins opposed in half of the Ni–Ru pairs at 3.94 Å, none at 3.96 Å and none of the Ni–Ni pairs at 5.54 Å", "energy_meV_per_magnetic_atom": 0.1}, {"order": "the ground state's order (spins opposed in all of the Ni–Ru pairs at 3.94 Å, all at 3.96 Å and none of the Ni–Ni pairs at 5.54 Å)", "energy_meV_per_magnetic_atom": 7.2}]}, "ground_state": {"method": "r²SCAN", "program": "dft", "energy_above_hull_meV_per_atom": 0}, "notes_on_the_results": {"notes": ["By their coarse meshes of k-points, the list's energies can be several meV off.", "Spins are opposed in all of the Ni–Ru pairs at 3.94 Å and in none of the Ni–Ni pairs at 5.58 Å. The pairs that O bridges at over 140° are Ni–O–Ru at 3.94 Å (151 to 153°), all opposed.", "This is the lowest state found from 21 collinear starts. The list's distances and energies, per Ni or Ru atom, are from rougher runs with fewer k-points, on the structure relaxed from parallel spins. With the two compared states relaxed and with the full k-points, this state lies 10.8 meV per Ni or Ru atom below parallel spins. The order that is lowest in the list ends 4.2 meV per Ni or Ru atom above this one. The list leaves out further states, from +0.9 up.", "This order ends lower than in the list, after a relaxation that strains the crystal by up to 1.1% and shifts atoms by up to 0.08 Å.", "Without a U, the gap in r²SCAN of a compound with moments on an open d shell can be several times too narrow.", "The ground state leaves out spin–orbit coupling, which is strong on Ru, and can change or remove the moments, and with them the order and any gap."]}}